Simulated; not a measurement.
{"formula": "Li2NbI6", "space_group": "R-3", "property": "relaxed structure and formation energy", "method": {"name": "r²SCAN+rVV10", "program": "our DFT code", "known_error": "On layered crystals in our tests, it missed measured formation enthalpies by 0.08 eV per atom and volumes by 1.9% on average. Its competing phases and elements may have used any of our builds. Put on one zero, their energies agreed within 0.13 meV per atom in nine of ten, but about one magnetic run in fifty ended in another state."}, "notes": ["A learned potential took the relaxation's first steps, and DFT finished it. No distortion of lower symmetry was looked for, except any that an order of spins or orbitals brings, so the crystal may be unstable against one.", "The values with spin–orbit coupling rest on a further run, with no atom moved and the spins started along c. All the others leave it out. In our tests on six compounds, our DFT code and VASP differed by 0.01 eV per atom on average in the coupling's effect on the formation energy.", "The hull is built from a list of measured and predicted phases of these elements, in the same method. Most of those were relaxed by a learned potential and then loosely by DFT, which in a few left the potential's cell as it was.", "In our tests the cohesive energies of 22 transition metals missed by 0.4 eV per atom on average, and a compound carries its elements' errors in proportion.", "The formation energy is relative to bcc Li, bcc Nb and solid I₂.", "Our list of phases has no other structure of this formula, so none was compared.", "Without a U, the gap in r²SCAN+rVV10 of a compound with moments on an open d shell can be several times too narrow.", "r²SCAN+rVV10 can choose the wrong magnetic order, or give one to a crystal that really has none."], "caution": "Some of these results are doubtful; see the notes after them.", "values": {"formation_energy_eV_per_atom": -0.916, "energy_above_hull_meV_per_atom": 11, "cohesive_energy_eV_per_atom": 3.0, "band_gap_eV": 0.19, "gap_is_direct": false, "least_direct_gap_eV": 0.28, "density_g_per_cm3": 4.86, "volume_Å3_per_atom": 32.94, "magnetic_order": "ferromagnetic", "kind_of_order_is_decided_in_this_method": true, "net_moment_μB_per_formula_unit": 1.0, "formation_energy_with_spin_orbit_eV_per_atom": -0.902, "band_gap_with_spin_orbit_eV": 0.18, "dimensions_of_bonding": 2, "is_polar": false, "nearest_neighbours_Å": {"Nb–I": 2.81, "Li–I": 2.94}, "neighbours": {"Li": "6 I at 2.94 Å [LiI₆ octahedron, angles 86 to 92°]", "Nb": "6 I at 2.81 Å [NbI₆ octahedron]", "I": "1 Nb at 2.81 Å and 2 Li at 2.94 Å"}, "lowest_mixture_of_other_formulas": [{"formula": "NbI4", "space_group": "Cmc2_1", "share_of_atoms": 0.556, "formation_energy_eV_per_atom": -0.575, "structure_is_from": "the Materials Project"}, {"formula": "LiI", "space_group": "Fm-3m", "share_of_atoms": 0.444, "formation_energy_eV_per_atom": -1.365, "structure_is_from": "the Materials Project"}], "energy_above_that_mixture_meV_per_atom": 11}, "structure": {"cell": {"a": 7.153, "c": 20.071}, "sites": [["Li", "6c", 0, 0, 0.3324], ["Nb", "3a", 0, 0, 0], ["I", "18f", 0.0022, 0.3204, 0.082]], "relaxed_in": "r²SCAN+rVV10", "before_relaxation": {"source": "a calculated one, made by putting other elements into a structure from the Materials Project or the Crystallography Open Database and relaxing it with the learned potential PET-OMat", "space_group": "R-3", "cell": {"a": 7.265, "c": 21.34}, "sites": [["Li", "6c", 0, 0, 0.3317], ["Nb", "3a", 0, 0, 0], ["I", "18f", 0.0018, 0.3174, 0.0769]]}}, "notes_on_the_results": {"notes": ["Through its 6 I, Li shares edges with 3 Li and 3 Nb. Through its 6 I, Nb shares edges with 6 Li.", "The strongest bonds, judged by their lengths, form layers, and the shortest contact between those is I–I at 4.11 Å.", "A distortion to a lower symmetry strains the crystal by up to 0.5% and shifts atoms by up to 0.03 Å, which is averaged out in the structure that is given.", "The band gap is indirect, from a point near k = (0.22, 0.34, 0.17) to Γ. Both edges of the gap belong to the majority spin. The least direct gap within one spin lies at Γ. Here k is in the reciprocal axes of the conventional cell.", "Spin–orbit coupling changes the gap by at most a third, and on average narrows the direct gaps by under a third of the least one, so the bands are taken not to be inverted by it."]}, "run_times": {"relaxation_and_ground_state": ["Our DFT code, r²SCAN+rVV10 single point, 3 runs (9 atoms): from 13 s (4×4×4 k-mesh, spin-polarised, light settings) to 15 s (100 k-points, light settings) on 4 vCPUs (Intel Xeon), summing to 43 s.", "Our DFT code, r²SCAN+rVV10 single point, 16 runs (spin-polarised): from 4 s (18 atoms, 50 k-points, light settings) to 67 s (18 atoms, 96 k-points) on 16 vCPUs, summing to 8.3 min.", "Our DFT code, r²SCAN+rVV10 relaxation (9 atoms, 162 k-points, spin-polarised, 7 steps): 1.7 min on 4 vCPUs (Intel Xeon Platinum 8488C).", "Our DFT code, r²SCAN+rVV10 relaxation (9 atoms, 7×7×7 k-mesh, spin-polarised, 2 steps): 3 s on one H100 GPU.", "Our DFT code, r²SCAN+rVV10 relaxation, 4 runs (spin-polarised): from 43 s (18 atoms, 80 k-points, 2 steps) to 2.9 min (9 atoms, 4×4×4 k-mesh, 14 steps) on 16 vCPUs, summing to 5.5 min.", "Our DFT code, r²SCAN+rVV10 single point with band energies, 4 runs (9 atoms, spin-polarised): from 24 s (48 k-points, bands at 17 k-points) to 79 s (168 k-points, bands at 52 k-points) on 16 vCPUs (Intel Xeon), summing to 3.4 min.", "Our DFT code, r²SCAN+rVV10+SOC single point with band energies, 2 runs (9 atoms, 48 k-points): 83 s (with a search for the band edges over many further k-points) and 93 s (bands at 17 k-points) on 16 vCPUs (Intel Xeon).", "Together these used 5.5 vCPU-hours and 3 s of an H100."]}}